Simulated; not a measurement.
{"formula": "ZrNBr", "space_group": "R-3m", "property": "relaxed structure and formation energy", "method": {"name": "r²SCAN+rVV10", "program": "dft", "known_error": "On layered crystals in our tests, it missed measured formation enthalpies by 0.08 eV per atom and volumes by 1.9% on average. Its competing phases and elements may have used any of our builds. Put on one zero, their energies agreed within 0.13 meV per atom in nine of ten, but about one magnetic run in fifty ended in another state."}, "notes": ["A learned potential took the relaxation's first steps, and DFT finished it. No distortion of lower symmetry was looked for, except any that an order of spins or orbitals brings, so the crystal may be unstable against one.", "The hull is built from a list of measured and predicted phases of these elements, in the same method. Most of those were relaxed by a learned potential and then loosely by DFT, which in a few left the potential's cell as it was.", "In our tests the cohesive energies of 22 transition metals missed by 0.4 eV per atom on average, and a compound carries its elements' errors in proportion.", "The gap in r²SCAN+rVV10 is typically 20 to 30% too narrow, by our tests."], "structure": {"cell": {"a": 3.641, "c": 29.342}, "sites": [["Zr", "6c", 0, 0, 0.1224], ["N", "6c", 0, 0, 0.1961], ["Br", "6c", 0, 0, 0.3884]], "relaxed_in": "r²SCAN+rVV10", "before_relaxation": {"source": "a calculated one from the Materials Project", "space_group": "R-3m", "cell": {"a": 3.654, "c": 30.452}, "sites": [["Zr", "6c", 0, 0, 0.124], ["N", "6c", 0, 0, 0.1951], ["Br", "6c", 0, 0, 0.3924]]}}, "values": {"formation_energy_eV_per_atom": -1.944, "energy_above_hull_meV_per_atom": 0, "cohesive_energy_eV_per_atom": 6.03, "band_gap_eV": 1.73, "gap_is_direct": false, "least_direct_gap_eV": 2.34, "density_g_per_cm3": 5.47, "volume_Å3_per_atom": 18.72, "magnetic_order": "none", "dimensions_of_bonding": 2, "is_polar": false, "nearest_neighbours_Å": {"Zr–N": 2.15, "Zr–Br": 2.89}, "neighbours": {"Zr": "4 N (3 at 2.15 and 1 at 2.16 Å) and 3 Br at 2.89 Å", "N": "4 Zr (3 at 2.15 and 1 at 2.16 Å)", "Br": "3 Zr at 2.89 Å"}, "shortest_distances_of_other_pairs_Å": {"Zr–Zr": 3.34}, "lowest_mixture_of_other_formulas": [{"formula": "Zr3N4", "space_group": "Pnma", "share_of_atoms": 0.583, "formation_energy_eV_per_atom": -1.877, "structure_is_from": "the Materials Project"}, {"formula": "ZrBr4", "space_group": "P2/c", "share_of_atoms": 0.417, "formation_energy_eV_per_atom": -1.582, "structure_is_by_analogy": true}], "energy_above_that_mixture_meV_per_atom": -189}, "measured": ["Measured on ZrBrN (Pmmn): volume 21.37 Å³/atom (diffraction)."], "notes_on_the_results": {"notes": ["Through its 4 N and 3 Br, Zr shares edges with 9 Zr.", "The strongest bonds, judged by their lengths, form layers, and the shortest contact between those is Br–Br at 3.85 Å.", "The formation energy is relative to ω-Zr (lower in r²SCAN+rVV10 than its usual form), N₂ molecules and solid Br₂.", "Another structure of this formula, a measured one (COD 1537487) in space group Pmmn, lies 43 meV per atom above the crystal.", "No moments survive from a start with parallel spins.", "The band gap is indirect, from Γ to a point near k = (0.33, 0.33, 0.5). The least direct gap lies at a point near k = (0.33, 0.33, 0.5). Here k is in the reciprocal axes of the conventional cell."]}, "run_times": {"relaxation_and_ground_state": ["r²SCAN+rVV10 single point (6 atoms, 100 k-points, spin-polarised): 12 s on 4 vCPUs (AMD EPYC).", "r²SCAN+rVV10 relaxation (6 atoms, 100 k-points, 7 steps): 9 s on 4 vCPUs (AMD EPYC).", "r²SCAN+rVV10 relaxation (6 atoms, 432 k-points, 2 steps): 5 s on 16 vCPUs (AMD EPYC).", "r²SCAN+rVV10 single point with band energies, 2 runs (6 atoms, 100 k-points): 6 s (bands at 33 k-points) and 8 s (bands at 81 k-points) on 4 vCPUs (AMD EPYC).", "Together these used 3.7 vCPU-minutes."]}}